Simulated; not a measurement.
{"material": "amorphous Al₇₄Hf₁₆Lu₁₀ oxide", "family": "amorphous high-κ oxides", "design": {"base": "Al", "second": "Hf", "second_percent": 16, "third": "Lu", "third_percent": 10, "fourth": null, "fourth_percent": 0, "nitrogen": 0}, "nominal_atomic_percent": {"Al": 28.68, "Hf": 6.2, "Lu": 3.88, "O": 61.24}, "method": "One cell of this glass, which learned potentials quenched from the melt and DFT then relaxed. One cell's values scatter about the glass's. Springs kept the hot anions from pairing. So fast a quench leaves more disorder than a real glass has, and the composition may really crystallise or unmix. VASP then calculated the cells in r²SCAN+rVV10 at one k-point, without spin. A cell counts as relaxed if no force is over 0.15 eV/Å. A learned potential proposes how the ions follow a strain or a field, and directions in which it slides are pinned. That can leave one cell's modulus a fifth too high. The moduli are Voigt's averages, an upper bound. Neighbours are counted within 1.32 times the cation's usual distance to its three nearest anions, and their means are over the cations. The mean bond length averages each kind of bond's median. The formation energy is from the elements' crystals and molecules, whose runs had their own cutoff and k-meshes, with no correction. The electrons' responses are plain r²SCAN's. The spectrum is of independent electrons on a finer mesh, with the empty bands raised by HSE06's shift. Tauc's line is fitted where α is 30,000 to 200,000 per cm, and no gap is given where it ends well below the cells' lowest transitions. The index is at 633 nm, from ε∞ in a finite field, with that spectrum's dispersion.", "check_against_measurements": {"summary": "Against measurements on dense films and bulk glasses of oxides and oxynitrides, this method's mean error, and its root-mean-square error in a change, were: density 1% low and 5% (45 cases); Young's modulus 18% low and 21% (29 cases); index 1% high and 3% (34 cases); dielectric constant κ 3% low and 37% (76 cases); Tauc gap 13% low and 23% (31 cases, and 1 with no value). Over amorphous materials of all sorts, they were 1% high and 2% for 50 bond lengths, and 1% high and 13% for 53 coordination numbers. No formation energy or thermal conductivity was compared.", "properties": {"density": {"bar": "met", "least_change_taken_as_resolved": "12%"}, "Young's modulus": {"bar": "missed, with an error in a change of 21% (23% among films), against a bar of 11% and 64% for predicting no change", "least_change_taken_as_resolved": "26%"}, "refractive index": {"bar": "missed, with an error in a change of 4.1% among films, against a bar of 3.5% and 19% for predicting no change", "least_change_taken_as_resolved": "7%"}, "dielectric constant κ": {"bar": "missed, with an error in a change of 37% (45% among films), against a bar of 15% and 90% for predicting no change", "least_change_taken_as_resolved": "57%"}, "Tauc gap": {"bar": "missed, with an error in a change of 23%, against a bar of 9% and 39% for predicting no change", "least_change_taken_as_resolved": "26%"}, "mean bond length": {"bar": "missed, with an error in a change of 2.7% among films, against a bar of 2% and 22% for predicting no change", "least_change_taken_as_resolved": "4%"}, "mean coordination number": {"bar": "missed, with an error in a change of 13% (15% among films), against a bar of 10% and 69% for predicting no change", "least_change_taken_as_resolved": "17%"}}}, "atoms_in_the_cell": {"Al": 28, "Hf": 6, "Lu": 4, "O": 60}, "density_g_per_cm3": 5.019, "youngs_modulus_gpa": 148.759, "mean_coordination": 4.868, "mean_bond_length_angstrom": 1.917, "formation_energy_ev_per_atom": -3.37, "static_dielectric_constant": 9.524, "refractive_index": 1.767, "tauc_gap_ev": 5.877, "bulk_modulus_gpa": 122.9, "shear_modulus_gpa": 57.291, "electronic_dielectric_constant": 3.065, "hse06_gap_between_levels_at_gamma_ev": 5.475, "failures": [], "structure_from_the_learned_potential": {"cubic_cell_side_angstrom": 10.5, "positions_angstrom": {"Al": [[1.964, 5.752, 1.572], [7.348, 1.52, 8.214], [0.736, 6.359, 3.918], [5.75, 8.788, 10.122], [6.036, 4.161, 7.102], [9.092, 3.63, 7.134], [8.467, 0.363, 0.406], [0.953, 2.313, 5.815], [4.261, 2.792, 5.223], [6.798, 5.659, 1.219], [9.599, 0.326, 6.191], [9.974, 2.544, 9.855], [3.283, 8.239, 1.283], [2.156, 3.426, 3.582], [2.118, 0.258, 4.352], [5.335, 10.403, 4.796], [4.348, 5.877, 3.53], [0.698, 9.181, 2.714], [5.886, 10.385, 1.829], [1.49, 9.824, 7.205], [8.232, 10.097, 3.335], [4.62, 10.448, 7.776], [7.244, 9.206, 7.15], [2.862, 8.132, 5.06], [9.436, 7.396, 1.784], [3.031, 8.135, 8.609], [0.53, 9.012, 10.293], [7.208, 6.577, 9.157]], "Hf": [[9.541, 2.236, 3.011], [4.414, 2.982, 1.153], [9.997, 5.809, 9.538], [2.79, 2.478, 8.447], [4.335, 5.617, 9.847], [9.676, 7.084, 6.502]], "Lu": [[7.855, 5.433, 4.199], [5.61, 7.018, 6.549], [2.309, 5.424, 7.053], [1.611, 1.226, 0.894]], "O": [[3.854, 6.687, 7.933], [3.745, 4.234, 4.181], [2.662, 2.574, 2.148], [0.669, 6.413, 7.91], [2.74, 8.648, 6.781], [8.248, 0.861, 2.082], [1.771, 9.252, 1.168], [1.747, 6.597, 5.317], [10.273, 2.508, 1.12], [5.455, 1.586, 5.046], [10.248, 9.175, 6.808], [0.646, 7.24, 2.351], [6.475, 9.839, 3.479], [5.875, 5.523, 2.785], [9.032, 0.547, 4.53], [9.383, 8.992, 2.598], [1.548, 9.164, 8.901], [3.087, 4.408, 8.926], [3.434, 4.884, 1.056], [9.898, 7.715, 0.077], [5.596, 9.583, 6.437], [8.345, 3.644, 3.318], [1.697, 3.402, 6.919], [6.979, 9.871, 0.427], [9.834, 2.112, 6.616], [10.143, 10.437, 0.158], [3.076, 7.285, 10.292], [8.408, 1.637, 9.652], [3.519, 1.908, 10.267], [4.721, 9.206, 1.184], [3.015, 0.647, 7.539], [4.382, 9.215, 9.015], [1.058, 1.944, 9.336], [8.079, 6.471, 2.23], [5.751, 1.025, 8.483], [7.401, 3.096, 7.417], [1.031, 0.509, 5.871], [1.502, 8.95, 4.236], [6.03, 5.501, 8.303], [8.083, 5.599, 10.369], [2.685, 2.006, 4.787], [8.658, 6.712, 8.176], [5.417, 1.517, 1.923], [3.695, 9.865, 4.445], [1.421, 4.968, 3.078], [7.691, 7.911, 6.063], [8.1, 0.21, 7.233], [0.794, 5.343, 0.365], [0.504, 2.939, 4.241], [9.717, 3.908, 8.78], [9.642, 6.77, 4.467], [3.21, 6.952, 2.497], [4.332, 7.092, 4.873], [6.733, 8.311, 8.596], [6.262, 5.193, 5.695], [4.448, 3.404, 6.887], [5.74, 4.349, 0.322], [0.987, 0.496, 2.922], [9.176, 5.022, 6.137], [5.952, 6.996, 0.054]]}}, "structure_relaxed_by_dft": {"cubic_cell_side_angstrom": 10.487, "positions_angstrom": {"Al": [[1.957, 5.748, 1.57], [7.329, 1.524, 8.21], [0.736, 6.355, 3.907], [5.737, 8.769, 10.106], [6.024, 4.15, 7.098], [9.081, 3.629, 7.124], [8.452, 0.356, 0.402], [0.948, 2.312, 5.806], [4.257, 2.798, 5.21], [6.8, 5.644, 1.218], [9.587, 0.331, 6.196], [9.957, 2.534, 9.838], [3.272, 8.234, 1.291], [2.142, 3.423, 3.581], [2.114, 0.266, 4.346], [5.334, 10.396, 4.789], [4.342, 5.876, 3.53], [0.687, 9.177, 2.713], [5.889, 10.358, 1.825], [1.501, 9.83, 7.204], [8.223, 10.062, 3.345], [4.609, 10.44, 7.769], [7.245, 9.196, 7.146], [2.864, 8.136, 5.05], [9.434, 7.377, 1.768], [3.021, 8.125, 8.6], [0.526, 9.001, 10.274], [7.205, 6.56, 9.144]], "Hf": [[9.526, 2.212, 2.999], [4.41, 2.974, 1.166], [9.997, 5.798, 9.509], [2.783, 2.482, 8.439], [4.335, 5.613, 9.85], [9.678, 7.09, 6.49]], "Lu": [[7.84, 5.42, 4.19], [5.618, 7.023, 6.55], [2.354, 5.413, 7.013], [1.612, 1.212, 0.879]], "O": [[3.87, 6.692, 7.946], [3.731, 4.24, 4.181], [2.661, 2.569, 2.154], [0.687, 6.4, 7.889], [2.74, 8.641, 6.773], [8.23, 0.831, 2.082], [1.765, 9.249, 1.169], [1.749, 6.607, 5.297], [10.25, 2.5, 1.113], [5.457, 1.594, 5.037], [10.245, 9.176, 6.814], [0.653, 7.229, 2.336], [6.466, 9.806, 3.478], [5.873, 5.531, 2.79], [9.023, 0.534, 4.531], [9.371, 8.971, 2.584], [1.548, 9.157, 8.893], [3.097, 4.403, 8.913], [3.43, 4.881, 1.064], [9.889, 7.699, 0.065], [5.593, 9.583, 6.431], [8.312, 3.613, 3.296], [1.676, 3.402, 6.916], [6.968, 9.852, 0.411], [9.819, 2.11, 6.612], [10.125, 10.42, 0.161], [3.064, 7.279, 10.289], [8.388, 1.635, 9.647], [3.515, 1.911, 10.253], [4.717, 9.185, 1.185], [3.007, 0.649, 7.518], [4.371, 9.21, 9.008], [1.046, 1.93, 9.304], [8.092, 6.44, 2.223], [5.724, 1.048, 8.466], [7.394, 3.093, 7.409], [1.029, 0.51, 5.861], [1.5, 8.948, 4.226], [6.029, 5.48, 8.299], [8.084, 5.586, 10.349], [2.676, 2.016, 4.786], [8.654, 6.724, 8.163], [5.39, 1.491, 1.939], [3.692, 9.864, 4.441], [1.416, 4.964, 3.078], [7.704, 7.92, 6.041], [8.094, 0.211, 7.246], [0.795, 5.329, 0.361], [0.488, 2.94, 4.234], [9.705, 3.899, 8.768], [9.637, 6.772, 4.459], [3.21, 6.943, 2.496], [4.318, 7.083, 4.876], [6.712, 8.29, 8.576], [6.237, 5.177, 5.688], [4.425, 3.408, 6.877], [5.738, 4.335, 0.336], [0.969, 0.508, 2.924], [9.158, 5.025, 6.132], [5.95, 6.984, 0.056]]}}, "run_times": ["melt and quench on the learned potential PET-MAD-S 1.6 (with VASP's single points, to correct its pressure), 6 runs (98 to 103 atoms): 9,062 to 15,323 s each on 4 vCPUs (AMD EPYC).", "r²SCAN+rVV10 relaxation in VASP, 6 runs (98 to 103 atoms): 508 to 4,377 s each on 16 vCPUs (AMD EPYC, Intel Xeon).", "r²SCAN response to a field in VASP, 4 runs (98 to 101 atoms): 817 to 2,065 s each on 16 vCPUs (AMD EPYC, Intel Xeon).", "r²SCAN+rVV10 force constants in VASP, 4 runs (98 to 101 atoms): 532 to 788 s each on 16 vCPUs (AMD EPYC, Intel Xeon).", "r²SCAN+rVV10 elastic constants in VASP, 6 runs (98 to 103 atoms): 774 to 1,332 s each on 16 vCPUs (AMD EPYC, Intel Xeon).", "HSE06 levels in VASP, 4 runs (98 to 101 atoms): 236 to 289 s each on 16 vCPUs (AMD EPYC).", "r²SCAN optical spectrum in VASP, 4 runs (98 to 101 atoms): 398 to 541 s each on 16 vCPUs (AMD EPYC, Intel Xeon)."]}